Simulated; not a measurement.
{"formula": "La2CoNi", "space_group": "P2_1/m", "property": "relaxed structure and formation energy", "method": {"name": "r²SCAN", "program": "dft", "known_error": "On magnetic metals in our tests, it missed measured formation enthalpies by 0.08 eV per atom and volumes by 2% on average. Its competing phases and elements may have used any of our builds. Put on one zero, their energies agreed within 0.13 meV per atom in nine of ten, but about one magnetic run in fifty ended in another state."}, "notes": ["A learned potential took the relaxation's first steps, and DFT finished it. No distortion of lower symmetry was looked for, except any that an order of spins or orbitals brings, so the crystal may be unstable against one.", "The hull is built from a list of measured and predicted phases of these elements, in the same method. Most of those were relaxed by a learned potential and then loosely by DFT, which in a few left the potential's cell as it was.", "In our tests the cohesive energies of 22 transition metals missed by 0.4 eV per atom on average, and a compound carries its elements' errors in proportion.", "The states at the Fermi level are averaged over about 0.1 eV.", "A label such as La1 counts that element's sites, in the structure's order.", "The formation energy is relative to double hcp La, ferromagnetic fcc Co (lower in r²SCAN than its usual form) and ferromagnetic fcc Ni.", "r²SCAN puts the magnetic metals Cr, Fe and Co too low in energy beside many of their compounds, so one that has been made can seem unstable, most of all where that element is among its competing phases. In our tests, the formation energies of CoSb, Co₂P, Zr₂Co, HfCo₂, FeGe, FeSi and Cr₃Si lay about 0.1 to 0.2 eV per atom above measured ones, but those of Pt's alloys with Cr or Fe (CrPt₃, FePt, FePt₃ and Fe₃Pt) lay about as far below."], "caution": "Some of these results are doubtful; see the notes after them.", "structure": {"cell": {"a": 6.444, "b": 3.897, "c": 7.958, "beta": 108.01}, "sites": [["La", "2e", 0.2297, 0.25, 0.4304], ["La", "2e", 0.2293, 0.25, 0.9322], ["Co", "2e", 0.6078, 0.25, 0.7772], ["Ni", "2e", 0.6227, 0.25, 0.2818]], "relaxed_in": "r²SCAN", "before_relaxation": {"source": "a calculated one from the Alexandria database", "space_group": "P2_1/m", "cell": {"a": 6.052, "b": 3.992, "c": 7.869, "beta": 108.95}, "sites": [["La", "2e", 0.2288, 0.25, 0.4264], ["La", "2e", 0.229, 0.25, 0.9378], ["Co", "2e", 0.6527, 0.25, 0.7857], ["Ni", "2e", 0.6382, 0.25, 0.2863]]}}, "values": {"formation_energy_eV_per_atom": -0.074, "energy_above_hull_meV_per_atom": 93, "cohesive_energy_eV_per_atom": 4.38, "band_gap_eV": 0.0, "states_at_fermi_level_per_eV_per_atom": 0.75, "unenhanced_sommerfeld_coefficient_mJ_per_K2_per_mol_of_atoms": 1.77, "density_g_per_cm3": 6.91, "volume_Å3_per_atom": 23.75, "magnetic_order": "antiferromagnetic", "kind_of_order_is_decided_in_this_method": true, "net_moment_μB_per_formula_unit": 0.0, "dimensions_of_bonding": 3, "is_polar": false, "nearest_neighbours_Å": {"Co–Ni": 2.41, "La–Ni": 2.93}, "neighbours": {"La1": "4 Ni (2 at 2.93, 1 at 3.11 and 1 at 3.72 Å), 3 Co (2 at 2.95 and 1 at 3.07 Å) and 10 La at 3.84 to 3.99 Å", "La2": "3 Ni (2 at 2.93 and 1 at 3.13 Å), 4 Co (2 at 2.96, 1 at 3.05 and 1 at 3.81 Å) and 10 La at 3.85 to 3.99 Å", "Co": "2 Ni at 2.41 Å (108° apart) and 7 La (6 at 2.95 to 3.07 and 1 at 3.81 Å)", "Ni": "2 Co at 2.41 Å (108° apart) and 7 La (6 at 2.93 to 3.13 and 1 at 3.72 Å)"}, "shortest_distances_of_other_pairs_Å": {"Co–Co": 3.9, "Ni–Ni": 3.9}, "lowest_mixture_of_other_formulas": [{"formula": "LaCo", "space_group": "P6_3/mmc", "share_of_atoms": 0.5, "formation_energy_eV_per_atom": -0.07, "structure_is_from": "our own calculations"}, {"formula": "LaNi", "space_group": "Cmcm", "share_of_atoms": 0.5, "formation_energy_eV_per_atom": -0.264, "structure_is_from": "the Materials Project"}], "energy_above_that_mixture_meV_per_atom": 93}, "notes_on_the_results": {"notes": ["Another structure of this formula, one from Alexandria in space group P2_1/m too, with much the same sites but 6% smaller in volume, lies 16 meV per atom above the crystal.", "Only some starts reach its moments, and DFT often gives such a metal moments that the real one lacks, so this one's may not be real."]}, "run_times": {"relaxation_and_ground_state": ["The learned potential PET-OMat, first guess at the structure, which DFT may not use (8 atoms): 11 s on 4 vCPUs (AMD EPYC).", "r²SCAN single point, 16 runs (8 atoms): from 11 s (180 k-points, light settings) to 62 s (180 k-points, spin-polarised, light settings) on 4 vCPUs, summing to 6.5 min.", "r²SCAN single point, 23 runs: from 11 s (8 atoms, 480 k-points) to 90 s (32 atoms, 60 k-points, spin-polarised, light settings) on 16 vCPUs, summing to 12 min.", "r²SCAN relaxation, 4 runs: from 13 s (8 atoms, 240 k-points, 5 steps) to 98 s (16 atoms, 100 k-points, spin-polarised, 9 steps) on 16 vCPUs, summing to 3.2 min.", "r²SCAN single point with band energies (16 atoms, 240 k-points, bands at 190 k-points, spin-polarised): 72 s on 16 vCPUs (AMD EPYC).", "Together these used 4.7 vCPU-hours."]}}